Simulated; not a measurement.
{"molecule": "OsOF", "what": "How fluorooxoosmium ionises, takes up an electron and breaks into ions, in the gas", "formula": "FOOs", "about": "Each species is calculated as one molecule in vacuum, in its lowest form found. Molecules are chosen to fill series, and some have never been made.", "series": ["The ions of MOF, in the gas", "The ions of OsOₙF, in the gas", "The ions of OsOFₙ, in the gas", "Ions by the loss of O from MOF, in the gas", "Ions by the loss of O from OsOₙF, in the gas", "Ions by the loss of O from OsOFₙ, in the gas", "Ions by the loss of F from MOF, in the gas", "Ions by the loss of F from OsOₙF, in the gas", "Ions by the loss of F from OsOFₙ, in the gas"], "method": {"program": "PySCF 2.15.1, with density fitting. Our own code converges most of its orbitals, by direct minimisation, moves the atoms, and does some of its sums in a faster order.", "structures": "Relaxed in ωB97X-D3(BJ) and def2-TZVP (def2-SVP on C and H past 12 atoms), with core potentials beyond Kr, and with diffuse s and p functions for an anion. Differences of its forces gave the harmonic vibrations. Hirshfeld's charges and spins rest on spherical, spin-restricted Hartree–Fock atoms in their ground configurations, with fractional fillings.", "search": "A neutral's shapes, conformers and spins were searched with the learned potential OrbMol-v2, and then with DFT. Each ion was relaxed in its likely spins, first in def2-SVP, from the neutral's structure, from forms that the potential proposed and, with up to 8 atoms, from stretched and bent ones. It's the lowest form that any start reached, even if its bonds changed. Other isomers weren't searched for, and may lie lower.", "energies": "Differences of single points on those structures, with all electrons and scalar relativity (X2C), in x2c-TZVPPall with diffuse s, p and d functions (on H, x2c-TZVPall with a diffuse s). Each electronic state is the lowest found in ωB97X-D3(BJ), and the other methods start from it. Open shells are unrestricted, and so is a singlet where that was found to lower it. The main method is ωB97M-V, whose VV10 term is added after convergence, and B2GP-PLYP is a double hybrid. Each species has the spin that is lowest in ωB97M-V, unless all three other functionals put another lower. PBE0, and r²SCAN more so, tend to spread a hole or an extra electron too widely, which makes such ions too stable. An anion counts only if it holds its electron, in ωB97M-V and at its own structure, since the energy of one that doesn't depends on the basis.", "CCSD(T)": "On BHandHLYP's determinant of the same state, in x2c-QZVPPall with diffuse s to f functions (on H, x2c-TZVPPall with diffuse s and p). The empty orbitals are cut to the natural ones with fillings over about 10⁻⁴, and MP2 adds the rest. The valence is correlated, with the outer core of groups 1 to 12 and the filled d shell of groups 13 and 14. It isn't extrapolated to a complete basis.", "shared_terms": "Every method's value includes the same spin–orbit shift, from two-component X2C with Boettger's screening, in a split-valence basis, with 30% exact and 70% non-collinear Slater exchange, whose spin part is scaled where a transition metal's spin would otherwise change. In tests that scaling itself lowered a state by up to 0.14 eV (2% of an ionisation energy), and which states had it isn't recorded. The shift can also miss much of a degenerate level's lowering, which matters most in small radicals of heavy metals. Adiabatic values and thresholds are for 0 K, with the same unscaled zero-point energies. Vertical ones have none. An affinity is positive where the anion lies below the neutral.", "neutrals_whose_search_was_refined_in_PBE0-D3(BJ)_in_dft": ["OsO"]}, "checks_against_measurements": ["On 24 measured vertical ionisation energies of transition metals' compounds (d⁰ and d¹⁰ halides and oxides, metallocenes and two carbonyls), ωB97M-V is off by a mean of 0.22 eV (2.3%), which passes the limit of 5% that was set beforehand, as do its trends. It had no case like this one, so this counts as unchecked.", "On 23 measured adiabatic ionisation energies of transition metals' compounds (small oxides, carbonyls, Cp compounds and three monofluorides), ωB97M-V is off by a mean of 0.22 eV (2.9%), which passes the limit of 5% that was set beforehand, as do its trends. It had no case like this one, so this counts as unchecked.", "On 36 measured adiabatic electron affinities of transition metals' compounds (mostly oxides and carbonyls, with only two halides), ωB97M-V is off by a mean of 0.20 eV (9.8%), which passes the limit of 12% that was set beforehand, as do its trends. It had no case like this one, so this counts as unchecked.", "On 14 measured vertical detachment energies (two thirds of them of metal halides' closed-shell anions), ωB97M-V is off by a mean of 0.13 eV (2.7%), but that is too few to judge. It gave no value for 1 more. Its mean signed error is -2.0%, and its largest is 0.22 eV. Its differences between related molecules are 17% off, and 5 of the 5 that are clearly not zero have the right sign. The other methods' mean errors are PBE0-D3(BJ) 11.1% on 14, r²SCAN-D4 15.0% on 14, B2GP-PLYP-D3(BJ) 5.4% on 14, CCSD(T) 1.2% on 14.", "On 16 measured thresholds of dissociative ionisation (of halomethanes, three hydrides and three carbonyls), ωB97M-V is off by a mean of 0.25 eV (2.1%), which passes the limit of 3% that was set beforehand, as do its trends. It had no case like this one, so this counts as unchecked.", "Vertical affinities and the other thresholds have no check of their own."], "check_of_the_search": "120 of these molecules, of up to 25 atoms, were drawn at random and calculated again from other starts, with twice the search. Of 63 main-group ones, 59 kept their ionisation energies and adiabatic affinity within 0.05 eV (about 0.5% of an ionisation energy), and in 1 a value changed by over 0.2 eV or only one search found the ion. Of 57 with a transition metal, 54 kept their ionisation energies and adiabatic affinity within 0.05 eV (about 0.5% of an ionisation energy), and in none a value changed by over 0.2 eV or only one search found the ion.", "check_in_a_second_code": "Psi4 1.11 repeated ωB97M-V's single points for 56 small molecules drawn at random, from its own first guess and with no search for the electronic state. Of 99 adiabatic ionisation energies and affinities, 88 agree within 0.02 eV (about 0.2% of an ionisation energy, or 1% of an affinity), and 9 differ by over 0.1 eV. In 8 of those Psi4's total energies are the higher, as they would be if it stopped in a higher state. The median difference is 0.3 meV. ", "doubts": ["Some of these results are doubtful; see the notes after them."], "ionisation": {"vertical_ionisation_energy": {"eV": {"ωB97M-V": 9.58, "PBE0-D3(BJ)": 9.5, "r²SCAN-D4": 9.25, "B2GP-PLYP-D3(BJ)": 9.39, "CCSD(T)": 9.43}, "agreement": "They agree on its sign, and span 0.33 eV (3% of ωB97M-V's).", "of_which_eV": {"spin–orbit": -0.27}}, "adiabatic_ionisation_energy": {"eV": {"ωB97M-V": 9.62, "PBE0-D3(BJ)": 9.53, "r²SCAN-D4": 9.3, "B2GP-PLYP-D3(BJ)": 9.5, "CCSD(T)": 9.55}, "agreement": "They agree on its sign, and span 0.32 eV (3% of ωB97M-V's).", "of_which_eV": {"zero-point": 0.01, "spin–orbit": -0.14}}, "the_ion's_relaxation_from_the_neutral's_structure_in_ωB97M-V_eV": -0.09, "the_orbital_that_is_emptied_in_ωB97M-V": {"percent_on": {"Os 6s": 50, "Os 5d": 41, "O 2p": 7}, "rms_radius_Å": 1.4, "note": "One of the two states is a broken-symmetry singlet, which can make this orbital too local.", "without_that_electron_it_is_a": "singlet"}}, "attachment": {"vertical_electron_affinity": {"eV": {"ωB97M-V": 2.56, "PBE0-D3(BJ)": 2.64, "r²SCAN-D4": 2.75, "B2GP-PLYP-D3(BJ)": 2.69, "CCSD(T)": 2.81}, "agreement": "They agree on its sign, and span 0.25 eV (10% of ωB97M-V's).", "of_which_eV": {"spin–orbit": 0.05}}, "adiabatic_electron_affinity": {"eV": {"ωB97M-V": 2.61, "PBE0-D3(BJ)": 2.67, "r²SCAN-D4": 2.8, "B2GP-PLYP-D3(BJ)": 2.75, "CCSD(T)": 2.89}, "agreement": "They agree on its sign, and span 0.28 eV (11% of ωB97M-V's).", "of_which_eV": {"zero-point": 0.0, "spin–orbit": 0.07}}, "anion's_vertical_detachment_energy": {"eV": {"ωB97M-V": 2.66, "PBE0-D3(BJ)": 2.73, "r²SCAN-D4": 2.84, "B2GP-PLYP-D3(BJ)": 2.77, "CCSD(T)": 2.9}, "agreement": "They agree on its sign, and span 0.24 eV (9% of ωB97M-V's).", "of_which_eV": {"spin–orbit": 0.06}}, "the_ion's_relaxation_from_the_neutral's_structure_in_ωB97M-V_eV": -0.02, "the_extra_electron's_orbital_in_the_relaxed_anion_in_ωB97M-V": {"percent_on": {"Os 6s": 64, "Os 5d": 30, "O 2p": 6}, "rms_radius_Å": 1.7, "without_that_electron_it_is_a": "doublet"}}, "breaking": {"a_threshold_is": "The least energy that an electron has to bring, for two parts at rest in their lowest forms. An ion can appear later than that, since no barrier or rate of breaking is calculated, and attachment happens only at the molecule's resonances, which aren't calculated either. A negative threshold means that the step gives out energy. To break a bond into neutrals or an ion pair, an electron usually has to excite the molecule first, which can take several eV more than the energy given. Only the breaks that are listed were calculated, and another, such as one within a ligand or the loss of H2 or HX, may need less.", "breaks": [{"parts": [{"species": "OsF", "name": "osmium monofluoride", "spins": {"OsF": "quartet", "OsF⁺": "quintet", "OsF⁻": "quintet"}, "in_ωB97M-V_eV": {"adiabatic ionisation energy": 8.92, "adiabatic electron affinity": 1.6}}, {"species": "O", "name": "oxygen atom", "spins": {"O": "triplet", "O⁺": "quartet", "O⁻": "doublet"}, "in_ωB97M-V_eV": {"adiabatic ionisation energy": 13.79, "adiabatic electron affinity": 1.47}}], "thresholds": [{"bond dissociation energy at 0 K": "OsOF → OsF + O", "eV": {"ωB97M-V": 5.89, "PBE0-D3(BJ)": 5.85, "r²SCAN-D4": 5.95, "B2GP-PLYP-D3(BJ)": 6.21, "CCSD(T)": 6.06}, "agreement": "They agree on its sign, and span 0.36 eV (6% of ωB97M-V's).", "of_which_eV": {"zero-point": -0.08, "spin–orbit": -0.59}}, {"dissociative ionisation": "e⁻ + OsOF → OsF⁺ + O + 2 e⁻", "eV": {"ωB97M-V": 14.81, "PBE0-D3(BJ)": 14.66, "r²SCAN-D4": 14.92, "B2GP-PLYP-D3(BJ)": 15.12, "CCSD(T)": 14.96}, "agreement": "They agree on its sign, and span 0.46 eV (3% of ωB97M-V's).", "of_which_eV": {"zero-point": -0.08, "spin–orbit": -0.26}, "dissociation_energy_of_OsOF⁺_into_these_in_ωB97M-V_eV": 5.19}, {"dissociative ionisation": "e⁻ + OsOF → OsF + O⁺ + 2 e⁻", "eV": {"ωB97M-V": 19.68, "PBE0-D3(BJ)": 19.68, "r²SCAN-D4": 19.64, "B2GP-PLYP-D3(BJ)": 19.86, "CCSD(T)": 19.56}, "agreement": "They agree on its sign, and span 0.30 eV (2% of ωB97M-V's).", "of_which_eV": {"zero-point": -0.08, "spin–orbit": -0.59}, "dissociation_energy_of_OsOF⁺_into_these_in_ωB97M-V_eV": 10.06}, {"dissociative attachment": "e⁻ + OsOF → OsF⁻ + O", "eV": {"ωB97M-V": 4.29, "PBE0-D3(BJ)": 4.22, "r²SCAN-D4": 4.34, "B2GP-PLYP-D3(BJ)": 4.57, "CCSD(T)": 4.26}, "agreement": "They agree on its sign, and span 0.35 eV (8% of ωB97M-V's).", "of_which_eV": {"zero-point": -0.1, "spin–orbit": -0.26}, "dissociation_energy_of_OsOF⁻_into_these_in_ωB97M-V_eV": 6.9}, {"dissociative attachment": "e⁻ + OsOF → OsF + O⁻", "eV": {"ωB97M-V": 4.42, "PBE0-D3(BJ)": 4.48, "r²SCAN-D4": 4.46, "B2GP-PLYP-D3(BJ)": 4.84, "CCSD(T)": 4.66}, "agreement": "They agree on its sign, and span 0.42 eV (10% of ωB97M-V's).", "of_which_eV": {"zero-point": -0.08, "spin–orbit": -0.59}, "dissociation_energy_of_OsOF⁻_into_these_in_ωB97M-V_eV": 7.03}, {"ion pair": "e⁻ + OsOF → OsF⁺ + O⁻ + e⁻", "eV": {"ωB97M-V": 13.34, "PBE0-D3(BJ)": 13.29, "r²SCAN-D4": 13.43, "B2GP-PLYP-D3(BJ)": 13.74, "CCSD(T)": 13.57}, "agreement": "They agree on its sign, and span 0.45 eV (3% of ωB97M-V's).", "of_which_eV": {"zero-point": -0.08, "spin–orbit": -0.26}}]}, {"parts": [{"species": "OsO", "name": "osmium monoxide", "spins": {"OsO": "singlet", "OsO⁺": "sextet", "OsO⁻": "quartet"}, "in_ωB97M-V_eV": {"adiabatic ionisation energy": 8.88, "adiabatic electron affinity": 2.05}}, {"species": "F", "name": "fluorine atom", "spins": {"F": "doublet", "F⁺": "triplet", "F⁻": "singlet"}, "in_ωB97M-V_eV": {"adiabatic ionisation energy": 17.43, "adiabatic electron affinity": 3.34}}], "thresholds": [{"bond dissociation energy at 0 K": "OsOF → OsO + F", "eV": {"ωB97M-V": 5.76, "PBE0-D3(BJ)": 5.52, "r²SCAN-D4": 5.41, "B2GP-PLYP-D3(BJ)": 5.65, "CCSD(T)": 5.56}, "agreement": "They agree on its sign, and span 0.35 eV (6% of ωB97M-V's).", "of_which_eV": {"zero-point": -0.06}}, {"dissociative ionisation": "e⁻ + OsOF → OsO⁺ + F + 2 e⁻", "eV": {"ωB97M-V": 14.47, "PBE0-D3(BJ)": 14.0, "r²SCAN-D4": 14.04, "B2GP-PLYP-D3(BJ)": 14.34, "CCSD(T)": 14.23}, "agreement": "They agree on its sign, and span 0.47 eV (3% of ωB97M-V's).", "of_which_eV": {"zero-point": -0.06, "spin–orbit": -0.16}, "dissociation_energy_of_OsOF⁺_into_these_in_ωB97M-V_eV": 4.85}, {"dissociative ionisation": "e⁻ + OsOF → OsO + F⁺ + 2 e⁻", "eV": {"ωB97M-V": 23.19, "PBE0-D3(BJ)": 22.95, "r²SCAN-D4": 22.93, "B2GP-PLYP-D3(BJ)": 23.02, "CCSD(T)": 22.88}, "agreement": "They agree on its sign, and span 0.31 eV (1% of ωB97M-V's).", "of_which_eV": {"zero-point": -0.06}, "dissociation_energy_of_OsOF⁺_into_these_in_ωB97M-V_eV": 13.43}, {"dissociative attachment": "e⁻ + OsOF → OsO⁻ + F", "eV": {"ωB97M-V": 3.44, "PBE0-D3(BJ)": 3.21, "r²SCAN-D4": 3.1, "B2GP-PLYP-D3(BJ)": 3.41, "CCSD(T)": 3.31}, "agreement": "They agree on its sign, and span 0.34 eV (10% of ωB97M-V's).", "of_which_eV": {"zero-point": -0.07, "spin–orbit": -0.27}, "dissociation_energy_of_OsOF⁻_into_these_in_ωB97M-V_eV": 6.05}, {"dissociative attachment": "e⁻ + OsOF → OsO + F⁻", "eV": {"ωB97M-V": 2.42, "PBE0-D3(BJ)": 2.29, "r²SCAN-D4": 2.12, "B2GP-PLYP-D3(BJ)": 2.3, "CCSD(T)": 2.21}, "agreement": "They agree on its sign, and span 0.30 eV (12% of ωB97M-V's).", "of_which_eV": {"zero-point": -0.06}, "dissociation_energy_of_OsOF⁻_into_these_in_ωB97M-V_eV": 4.96}, {"ion pair": "e⁻ + OsOF → OsO⁺ + F⁻ + e⁻", "eV": {"ωB97M-V": 11.14, "PBE0-D3(BJ)": 10.78, "r²SCAN-D4": 10.75, "B2GP-PLYP-D3(BJ)": 10.99, "CCSD(T)": 10.89}, "agreement": "They agree on its sign, and span 0.39 eV (4% of ωB97M-V's).", "of_which_eV": {"zero-point": -0.06, "spin–orbit": -0.16}}]}], "notes": ["In ωB97M-V the lowest dissociative ionisation here is e⁻ + OsOF → OsO⁺ + F + 2 e⁻, at 14.47 eV. It's the lowest in the other methods too.", "In ωB97M-V the lowest dissociative attachment here is e⁻ + OsOF → OsO + F⁻, at 2.42 eV. It's the lowest in the other methods too."]}, "structures": [{"species": "OsOF", "spin": "doublet", "⟨S²⟩_in_ωB97M-V": 0.75, "spins_relaxed": ["doublet", "quartet", "sextet"], "starts_relaxed": {"by the learned potential": 22, "by DFT": 15}, "in_ωB97X-D3(BJ)": {"parts": [{"part": "Os", "count": 1, "Hirshfeld_charge_e": 0.42, "Hirshfeld_spin": 0.95}, {"part": "O", "count": 1, "distances_Å": {"Os–O": 1.64}, "Hirshfeld_charge_e": -0.21, "Hirshfeld_spin": 0.05}, {"part": "F", "count": 1, "distances_Å": {"Os–F": 1.847}, "Hirshfeld_charge_e": -0.21, "Hirshfeld_spin": 0.01}], "angles_degrees": {"F–Os–O": [180]}, "zero_point_energy_eV": 0.124, "harmonic_wavenumbers_cm⁻¹": "80 84 694 1141", "atoms_Å": "Os 0.000 0.000 0.000; O -0.959 -1.271 -0.391; F 1.076 1.437 0.435"}}, {"species": "OsOF⁺", "spin": "singlet", "⟨S²⟩_in_ωB97M-V": 0.5, "spins_relaxed": ["singlet", "triplet", "quintet"], "electronic_energies_of_other_low_spins_over_this_one_eV": {"triplet": {"ωB97M-V": 0.11, "PBE0-D3(BJ)": -0.02, "r²SCAN-D4": -0.13, "B2GP-PLYP-D3(BJ)": 0.19}}, "starts_relaxed": {"by the learned potential": 54, "by DFT": 21}, "in_ωB97X-D3(BJ)": {"parts": [{"part": "Os", "count": 1, "Hirshfeld_charge_e": 1.12, "Hirshfeld_spin": -0.02}, {"part": "O", "count": 1, "distances_Å": {"Os–O": 1.613}, "Hirshfeld_charge_e": -0.03, "Hirshfeld_spin": 0.01}, {"part": "F", "count": 1, "distances_Å": {"Os–F": 1.804}, "Hirshfeld_charge_e": -0.09, "Hirshfeld_spin": 0.01}], "angles_degrees": {"F–Os–O": [158]}, "zero_point_energy_eV": 0.129, "harmonic_wavenumbers_cm⁻¹": "122 779 1182", "atoms_Å": "Os 0.000 0.000 0.000; O -1.120 -1.014 -0.564; F 0.875 1.559 0.241"}}, {"species": "OsOF⁻", "spin": "singlet", "spins_relaxed": ["singlet", "triplet", "quintet"], "starts_relaxed": {"by the learned potential": 58, "by DFT": 16}, "in_ωB97X-D3(BJ)": {"parts": [{"part": "Os", "count": 1, "Hirshfeld_charge_e": -0.33}, {"part": "O", "count": 1, "distances_Å": {"Os–O": 1.667}, "Hirshfeld_charge_e": -0.37}, {"part": "F", "count": 1, "distances_Å": {"Os–F": 1.883}, "Hirshfeld_charge_e": -0.3}], "angles_degrees": {"F–Os–O": [180]}, "zero_point_energy_eV": 0.12, "harmonic_wavenumbers_cm⁻¹": "125 128 610 1073", "atoms_Å": "Os 0.000 0.000 0.000; O -0.974 -1.298 -0.381; F 1.100 1.467 0.430"}}], "notes_on_the_results": {"doubts": ["CCSD(T) is unsure, since its triples move it by 0.80 eV for e⁻ + OsOF → OsF⁺ + O + 2 e⁻ (and over 0.6 eV for 4 more thresholds).", "The spin–orbit shift, which is only rough for a transition metal's ions, is 0.59 eV for e⁻ + OsOF → OsF + O⁻ (and over 0.3 eV for 2 more thresholds).", "The methods disagree on the spin of OsOF⁺: the triplet is lower in PBE0-D3(BJ) and r²SCAN-D4, by up to 0.13 eV. The relaxed OsOF⁺ is taken as the singlet in every method.", "In ωB97M-V, OsOF⁺ is a mixture of spins (⟨S²⟩ is 0.50, against 0.00 for a pure singlet), and no energy is corrected for that.", "The methods disagree on the spin of OsO: the triplet is lower in B2GP-PLYP-D3(BJ), by up to 0.03 eV. The relaxed OsO is taken as the singlet in every method.", "The methods disagree on the spin of OsO: the quintet is lower in PBE0-D3(BJ) and r²SCAN-D4, by up to 0.13 eV. The relaxed OsO is taken as the singlet in every method.", "In ωB97M-V, OsO is a mixture of spins (⟨S²⟩ is 1.02, against 0.00 for a pure singlet), and no energy is corrected for that.", "The run of OsO with spin–orbit coupling didn't converge in its own spin, so its values lack that shift.", "The quartet of OsO⁺ lies too close to its sextet to be sure of its spin.", "The doublet of OsO⁺ lies too close to its sextet to be sure of its spin.", "In ωB97M-V, OsOF⁺ at the neutral's structure is a mixture of spins (⟨S²⟩ is 0.47, against 0.00 for a pure singlet), and no energy is corrected for that."]}, "run_times": ["search over shapes, conformers and spins, with the learned potential OrbMol-v2, 2 runs (2 to 3 atoms): 10 to 15 s each on 4 vCPUs (AMD EPYC).", "ωB97X-D3(BJ) relaxations of a neutral species, with its vibrations, and its single points in four functionals and with spin–orbit coupling, and its ions at that structure, its Hartree–Fock orbitals and its dipole in small fields, in PySCF, 5 runs (1 to 3 atoms): 14 to 628 s each on 4 vCPUs (AMD EPYC).", "CCSD(T) in a quadruple-zeta basis, in PySCF, 12 runs (2 to 3 atoms): 87 to 345 s each on 8 vCPUs (AMD EPYC).", "search over the ions' shapes, conformers and spins, with the learned potential OrbMol-v2 (3 atoms): 28 s on 4 vCPUs (AMD EPYC).", "ωB97X-D3(BJ) relaxations of a cation, with its vibrations, and its single points in four functionals and with spin–orbit coupling, in PySCF, 5 runs (1 to 3 atoms): 7 to 862 s each on 4 vCPUs (AMD EPYC).", "ωB97X-D3(BJ) relaxations of an anion, with its vibrations, and its single points in four functionals and with spin–orbit coupling, in PySCF, 5 runs (1 to 3 atoms): 10 to 533 s each on 4 vCPUs (AMD EPYC).", "CCSD(T) in a quadruple-zeta basis, in PySCF, 6 runs (1 atoms): 5 to 10 s each on 4 vCPUs (AMD EPYC).", "a repeat of two charges' ωB97M-V single points, for the orbital between them, in PySCF (3 atoms): 52 s on 4 vCPUs (AMD EPYC)."]}